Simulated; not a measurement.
{"material": "amorphous Dy₀.₈Al₀.₂O₁.₅ on monolayer MoS₂", "family": "amorphous insulators on monolayer channels", "design": {"channel": "MoS2", "host": "Dy", "guest": "Al", "share": 0.2, "nitrogen": 0}, "what": "one periodic stack of amorphous Dy₀.₈Al₀.₂O₁.₅ and monolayer MoS₂, with two interfaces", "formula": "Al9Dy35Mo12H8O70S24", "method": "A stack is periodic, with one perfect trigonal prismatic sheet of 12 formula units between the two faces of a film of the insulator. The film was melted and quenched alone by the learned potential PET-MAD, with every mass set to 25 u, and four hydrogens on each face, which extra anions balance (two H₂O in an oxide). Restraints kept it within 21 Å, the anions apart, and each hydrogen on an anion near its face. That potential, with D3's dispersion, laid the sheet on the film and set the stack's height. Then r²SCAN+rVV10 relaxed its atoms for up to about eight steps at Γ, and r²SCAN at one other k-point lined up the sheet and the film's middle by the potentials at their atoms. The insulator's edges are medians over 6 cells of the glass alone, which PET-MAD quenched and r²SCAN relaxed. They are from PBE0 with 1/ε∞ of exact exchange, in one snapshot of PET-MAD's zero-point and 300 K vibrations. The sheet is cut from the 2H crystal, as r²SCAN+rVV10 relaxes that. Its edges are the free sheet's in HSE06, each moved as spin–orbit coupling moves r²SCAN's. The code is our DFT code, but for the crystal, the spin–orbit shifts and the glass's ε∞, which are VASP's.", "check_against_measurements": {"summary": "This method failed its check, against 20 barriers for holes by photoemission on MoS₂ and WS₂ of one or more layers. A change of insulator was 1.31 eV off (root mean square), where 0.5 was allowed and predicting no change gives 1.28. The values were 1.0 eV off, and the worst, one each of TiO₂ and ZnO, 2.5 eV. Three changes of channel on silica were 0.95 eV off, against 0.57. Six conduction edges by internal photoemission were from 0.4 eV too low to 1.4 eV too high. These figures are from before hydrogen was tethered to the anions in the melt. The channel's gap, which the barrier for electrons subtracts, is unchecked, as are the density, the permittivity and the bonds.", "properties": {}}, "known_limit": "Where our DFT code holds a lanthanide's 4f shell in the core, it uses pslibrary's PAW files with an added f projector. That projector was set by agreement with VASP, so a repeat in VASP isn't wholly independent.", "caveats": ["The barriers rest on the dipoles of the film's faces, which the potential and the assumed amount of hydrogen set, and the standard errors leave that out. The potential feels no long-range field, and nothing keeps a film unpolarised. So a stack's barriers are for the film's middle, between faces whose own can differ by 2 eV. An insulator that is grown on a sheet may meet it quite differently, and its screening of the sheet's gap isn't included.", "A stack has a gap if r²SCAN gives it over 0.3 eV at its one k-point. The others are averaged in, and the mean is unsound if they are the majority.", "The learned potential treated Dy as Y. DFT has Dy with its 4f shell in the core, so the edges leave out any 4f levels.", "By our own rule, a cell is partly crystallised if its cations' strongest Bragg peak is over half a perfect crystal's. Glassy ones have 0.15 to 0.4 of it, and some lie between.", "The hybrid's gaps of these glasses can miss those of real films by about 2 eV either way. Silica's is 9.9 eV against a measured 8.9 (Afanas'ev and Stesmans, 2000).", "The quick quench leaves defects in some films, such as molecules of water, or silicon with under four anions."], "this_stack": {"electron_barrier_ev": 3.748, "hole_barrier_ev": -0.102, "r2scan_gap_at_one_k_point_ev": 0.951}, "mean_of_all_stacks": {"electron_barrier_ev": 3.401, "hole_barrier_ev": 0.244, "percent_with_a_gap": 100.0}, "partly_crystallised": false, "strongest_bragg_peak_of_the_cations": 0.412, "closest_pair_across_without_hydrogen": {"atoms": "S–Dy", "angstrom": 3.01}, "hydrogens_on_no_anion": 0, "oxygens_with_two_or_more_hydrogens": 1, "quench_ps": 14.7, "structure_from_learned_potential": {"lattice_angstrom": [[11.0, 0.0, 0.0], [-5.5, 9.526, 0.0], [0.0, 0.0, 24.621]], "sites_fractional": [["Mo", 0.1601, 0.6464, 0.0651], ["S", 0.8291, 0.3143, 0.0008], ["S", 0.827, 0.3152, 0.1266], ["Mo", 0.3292, 0.9806, 0.0655], ["S", 0.9943, 0.6471, 0.0014], ["S", 0.991, 0.6458, 0.1266], ["Mo", 0.1598, 0.1465, 0.0663], ["S", 0.8286, 0.8132, 0.0008], ["S", 0.8276, 0.8129, 0.1276], ["Mo", 0.3263, 0.4796, 0.0661], ["S", 0.9948, 0.1473, 0.0021], ["S", 0.9913, 0.1464, 0.1283], ["Mo", 0.4938, 0.8126, 0.064], ["S", 0.1605, 0.4799, 0.0022], ["S", 0.1596, 0.4803, 0.1291], ["Mo", 0.4938, 0.3136, 0.0646], ["S", 0.1615, 0.9796, 0.0037], ["S", 0.1611, 0.9783, 0.1287], ["Mo", 0.6619, 0.6464, 0.0642], ["S", 0.3246, 0.3134, 0.0032], ["S", 0.3281, 0.3135, 0.1288], ["Mo", 0.8279, 0.979, 0.0643], ["S", 0.4927, 0.645, 0.0017], ["S", 0.4961, 0.6479, 0.1277], ["Mo", 0.661, 0.1483, 0.0636], ["S", 0.3272, 0.8137, 0.0017], ["S", 0.3291, 0.8138, 0.1279], ["Mo", 0.8262, 0.4798, 0.0637], ["S", 0.4931, 0.1469, 0.0012], ["S", 0.4959, 0.1484, 0.128], ["Mo", 0.9929, 0.8125, 0.0649], ["S", 0.6599, 0.4795, 0.0006], ["S", 0.6603, 0.4794, 0.1273], ["Mo", 0.9938, 0.3138, 0.0651], ["S", 0.6607, 0.9794, 0.0008], ["S", 0.6602, 0.9809, 0.1256], ["Al", 0.5415, 0.4368, 0.375], ["O", 0.4566, 0.8991, 0.5517], ["Dy", 0.9445, 0.6555, 0.6396], ["Al", 0.3448, 0.1664, 0.5412], ["O", 0.171, 0.6918, 0.6607], ["O", 0.4734, 0.9119, 0.7065], ["Dy", 0.8508, 0.5239, 0.2955], ["O", 0.9477, 0.7147, 0.727], ["O", 0.0144, 0.8187, 0.4348], ["O", 0.4236, 0.7159, 0.2665], ["Dy", 0.944, 0.835, 0.5224], ["O", 0.0592, 0.303, 0.2955], ["Dy", 0.0449, 0.5455, 0.5213], ["Dy", 0.2119, 0.5251, 0.2675], ["O", 0.3471, 0.4354, 0.253], ["Dy", 0.6366, 0.4973, 0.515], ["O", 0.6204, 0.1315, 0.46], ["O", 0.4575, 0.2893, 0.3315], ["Dy", 0.1145, 0.706, 0.3901], ["O", 0.5559, 0.6028, 0.3513], ["Dy", 0.7623, 0.026, 0.4337], ["O", 0.2949, 0.487, 0.7094], ["O", 0.0729, 0.6293, 0.2465], ["Dy", 0.1189, 0.8853, 0.2667], ["O", 0.9591, 0.4884, 0.3726], ["Dy", 0.386, 0.9161, 0.4686], ["O", 0.551, 0.7473, 0.7837], ["O", 0.8385, 0.1991, 0.3747], ["O", 0.6571, 0.0085, 0.7934], ["O", 0.0986, 0.9826, 0.7874], ["O", 0.9882, 0.4432, 0.7451], ["Dy", 0.8356, 0.0845, 0.3018], ["Dy", 0.9543, 0.3499, 0.6531], ["O", 0.7309, 0.575, 0.2455], ["Dy", 0.5615, 0.3152, 0.6524], ["Dy", 0.856, 0.2278, 0.7874], ["O", 0.9733, 0.3334, 0.4724], ["Dy", 0.7727, 0.3486, 0.4252], ["Al", 0.6083, 0.0901, 0.6985], ["O", 0.803, 0.9202, 0.3634], ["O", 0.3277, 0.2519, 0.6574], ["O", 0.3482, 0.9683, 0.2548], ["O", 0.844, 0.934, 0.8459], ["Al", 0.6372, 0.6588, 0.6203], ["O", 0.5536, 0.1066, 0.6326], ["O", 0.079, 0.2312, 0.656], ["Dy", 0.2028, 0.614, 0.7344], ["O", 0.721, 0.1576, 0.2433], ["O", 0.5818, 0.2185, 0.7303], ["O", 0.2334, 0.2394, 0.5572], ["O", 0.7319, 0.7249, 0.4792], ["O", 0.5851, 0.5326, 0.6714], ["O", 0.7714, 0.3352, 0.8294], ["O", 0.4266, 0.2991, 0.8916], ["O", 0.5268, 0.4005, 0.4441], ["Dy", 0.5514, 0.2821, 0.8124], ["O", 0.7918, 0.1497, 0.7014], ["Dy", 0.2947, 0.4217, 0.6175], ["O", 0.0319, 0.6959, 0.8508], ["O", 0.666, 0.5141, 0.7975], ["O", 0.077, 0.0, 0.6812], ["O", 0.1933, 0.2598, 0.3849], ["O", 0.3062, 0.0704, 0.4802], ["O", 0.8111, 0.4307, 0.6354], ["O", 0.203, 0.6916, 0.4675], ["O", 0.5237, 0.2822, 0.5591], ["O", 0.7485, 0.0062, 0.5216], ["O", 0.8273, 0.8985, 0.734], ["Dy", 0.2028, 0.8887, 0.8381], ["O", 0.6595, 0.8267, 0.6207], ["Dy", 0.8063, 0.7353, 0.3905], ["O", 0.1163, 0.4386, 0.5815], ["O", 0.2364, 0.5842, 0.3528], ["Dy", 0.3414, 0.8946, 0.6247], ["Dy", 0.2364, 0.242, 0.3012], ["Dy", 0.0679, 0.364, 0.3869], ["O", 0.9726, 0.7377, 0.3256], ["Dy", 0.8537, 0.0099, 0.6496], ["Al", 0.4864, 0.8684, 0.7746], ["Dy", 0.1521, 0.0621, 0.4209], ["O", 0.7248, 0.4941, 0.3691], ["O", 0.4304, 0.0593, 0.8537], ["Dy", 0.513, 0.5406, 0.7527], ["Al", 0.0193, 0.0482, 0.835], ["O", 0.5354, 0.8341, 0.4438], ["Dy", 0.1955, 0.2273, 0.733], ["O", 0.4994, 0.5728, 0.57], ["O", 0.7869, 0.6758, 0.588], ["O", 0.3106, 0.7877, 0.7948], ["Dy", 0.4318, 0.0728, 0.3314], ["O", 0.705, 0.8703, 0.243], ["Dy", 0.0055, 0.1965, 0.5342], ["Dy", 0.4591, 0.7592, 0.3603], ["O", 0.9809, 0.0505, 0.4671], ["Al", 0.7279, 0.889, 0.7928], ["Dy", 0.8793, 0.5547, 0.7968], ["Al", 0.1631, 0.1041, 0.6213], ["Dy", 0.5231, 0.9281, 0.2361], ["Al", 0.9824, 0.8854, 0.7337], ["O", 0.2678, 0.0321, 0.5932], ["O", 0.848, 0.1861, 0.5949], ["Dy", 0.6555, 0.1357, 0.5517], ["O", 0.2063, 0.0282, 0.3342], ["O", 0.0518, 0.0473, 0.2511], ["O", 0.0517, 0.7299, 0.562], ["O", 0.3356, 0.8819, 0.3809], ["Dy", 0.5843, 0.793, 0.5282], ["Dy", 0.5624, 0.6112, 0.2596], ["O", 0.9935, 0.0085, 0.5829], ["O", 0.8226, 0.4786, 0.4959], ["O", 0.1435, 0.0617, 0.8854], ["O", 0.579, 0.9776, 0.3202], ["O", 0.0419, 0.2, 0.8017], ["O", 0.3875, 0.3222, 0.7764], ["H", 0.0383, 0.0712, 0.2148], ["H", 0.7682, 0.882, 0.2138], ["H", 0.7633, 0.2101, 0.2106], ["H", 0.0553, 0.6214, 0.2077], ["H", 0.4095, 0.3763, 0.8877], ["H", 0.3327, 0.2156, 0.8906], ["H", 0.4995, 0.0419, 0.8703], ["H", 0.1175, 0.052, 0.9231]]}, "structure_after_r2scan": {"lattice_angstrom": [[11.0, 0.0, 0.0], [-5.5, 9.526, 0.0], [0.0, 0.0, 24.621]], "sites_fractional": [["Mo", 0.1366, 0.6086, 0.0635], ["S", 0.8044, 0.276, 0.9987], ["S", 0.8032, 0.277, 0.1247], ["Mo", 0.3048, 0.9419, 0.0644], ["S", 0.9706, 0.6096, 0.9993], ["S", 0.9672, 0.6066, 0.126], ["Mo", 0.1367, 0.1083, 0.0653], ["S", 0.8037, 0.7745, 0.9997], ["S", 0.8034, 0.7747, 0.1271], ["Mo", 0.3033, 0.4413, 0.0651], ["S", 0.9714, 0.1084, 0.0005], ["S", 0.9679, 0.1087, 0.1272], ["Mo", 0.4699, 0.7744, 0.0632], ["S", 0.1385, 0.4426, 0.0005], ["S", 0.1358, 0.4422, 0.1279], ["Mo", 0.4699, 0.2753, 0.0638], ["S", 0.1375, 0.9413, 0.002], ["S", 0.1369, 0.9396, 0.1284], ["Mo", 0.6373, 0.6079, 0.0636], ["S", 0.3012, 0.2743, 0.0018], ["S", 0.3041, 0.2749, 0.1287], ["Mo", 0.8035, 0.941, 0.0632], ["S", 0.469, 0.6063, 0.0005], ["S", 0.472, 0.6093, 0.1277], ["Mo", 0.6366, 0.1092, 0.0621], ["S", 0.3034, 0.7755, 0.0002], ["S", 0.3043, 0.7748, 0.1275], ["Mo", 0.8022, 0.4423, 0.0622], ["S", 0.4685, 0.1087, 0.9998], ["S", 0.4726, 0.1093, 0.1272], ["Mo", 0.9693, 0.7743, 0.0638], ["S", 0.6346, 0.4411, 0.9993], ["S", 0.6373, 0.4416, 0.1271], ["Mo", 0.9707, 0.276, 0.0632], ["S", 0.6366, 0.9406, 0.9992], ["S", 0.6368, 0.9432, 0.1253], ["Al", 0.5477, 0.4455, 0.3762], ["O", 0.467, 0.9151, 0.5523], ["Dy", 0.9538, 0.6694, 0.6414], ["Al", 0.3529, 0.1804, 0.5414], ["O", 0.1789, 0.7052, 0.6617], ["O", 0.4807, 0.9269, 0.706], ["Dy", 0.8584, 0.5363, 0.2973], ["O", 0.9614, 0.7309, 0.7297], ["O", 0.0214, 0.8302, 0.4358], ["O", 0.429, 0.7215, 0.2678], ["Dy", 0.952, 0.8462, 0.5244], ["O", 0.0651, 0.3087, 0.2965], ["Dy", 0.0509, 0.5585, 0.5232], ["Dy", 0.2158, 0.533, 0.2706], ["O", 0.3499, 0.4422, 0.2522], ["Dy", 0.6447, 0.51, 0.5158], ["O", 0.628, 0.1421, 0.4598], ["O", 0.4628, 0.298, 0.3325], ["Dy", 0.1203, 0.7163, 0.3925], ["O", 0.5625, 0.6113, 0.3515], ["Dy", 0.7693, 0.035, 0.4351], ["O", 0.3, 0.4963, 0.7089], ["O", 0.0792, 0.6383, 0.2473], ["Dy", 0.1271, 0.8932, 0.2691], ["O", 0.9687, 0.4985, 0.3706], ["Dy", 0.3951, 0.9286, 0.4694], ["O", 0.5583, 0.7614, 0.7837], ["O", 0.846, 0.2088, 0.3753], ["O", 0.6616, 0.023, 0.7937], ["O", 0.1071, 0.0025, 0.7867], ["O", 0.9939, 0.4574, 0.7454], ["Dy", 0.8439, 0.0937, 0.3043], ["Dy", 0.9631, 0.3627, 0.653], ["O", 0.7355, 0.5791, 0.2425], ["Dy", 0.57, 0.3291, 0.6519], ["Dy", 0.8637, 0.2433, 0.7871], ["O", 0.9747, 0.3459, 0.4725], ["Dy", 0.7855, 0.3587, 0.4262], ["Al", 0.6167, 0.105, 0.6986], ["O", 0.8089, 0.9284, 0.3644], ["O", 0.3372, 0.2671, 0.6579], ["O", 0.3559, 0.9742, 0.2561], ["O", 0.8512, 0.9529, 0.8467], ["Al", 0.6468, 0.671, 0.6209], ["O", 0.5617, 0.1212, 0.6328], ["O", 0.0885, 0.2424, 0.6541], ["Dy", 0.2098, 0.6257, 0.7346], ["O", 0.7304, 0.1556, 0.2413], ["O", 0.5902, 0.2334, 0.7308], ["O", 0.2408, 0.253, 0.557], ["O", 0.7405, 0.7402, 0.4805], ["O", 0.5975, 0.5465, 0.6723], ["O", 0.7795, 0.3503, 0.8309], ["O", 0.423, 0.3202, 0.8876], ["O", 0.5295, 0.4189, 0.4454], ["Dy", 0.5608, 0.297, 0.8125], ["O", 0.8003, 0.1638, 0.7017], ["Dy", 0.3025, 0.4347, 0.6171], ["O", 0.0405, 0.7139, 0.8532], ["O", 0.6749, 0.528, 0.7975], ["O", 0.082, 0.0105, 0.6804], ["O", 0.1995, 0.2669, 0.3844], ["O", 0.3146, 0.083, 0.4804], ["O", 0.8213, 0.4455, 0.6352], ["O", 0.2093, 0.7039, 0.469], ["O", 0.5327, 0.295, 0.559], ["O", 0.7572, 0.0187, 0.5229], ["O", 0.8353, 0.9131, 0.7348], ["Dy", 0.2099, 0.905, 0.835], ["O", 0.6669, 0.838, 0.6218], ["Dy", 0.8116, 0.7443, 0.3934], ["O", 0.1221, 0.45, 0.5818], ["O", 0.2451, 0.5903, 0.3549], ["Dy", 0.3486, 0.9094, 0.6249], ["Dy", 0.2421, 0.2486, 0.3016], ["Dy", 0.0759, 0.3723, 0.3886], ["O", 0.9771, 0.7473, 0.327], ["Dy", 0.861, 0.0227, 0.6497], ["Al", 0.4928, 0.8809, 0.7736], ["Dy", 0.1574, 0.0705, 0.4224], ["O", 0.7312, 0.5025, 0.3702], ["O", 0.4359, 0.0744, 0.8548], ["Dy", 0.5226, 0.5557, 0.7522], ["Al", 0.0269, 0.0655, 0.8348], ["O", 0.5433, 0.8461, 0.4448], ["Dy", 0.204, 0.2438, 0.7324], ["O", 0.5097, 0.584, 0.5707], ["O", 0.7975, 0.6903, 0.5887], ["O", 0.3173, 0.8026, 0.7942], ["Dy", 0.4385, 0.0806, 0.3331], ["O", 0.7064, 0.866, 0.2427], ["Dy", 0.0106, 0.208, 0.5349], ["Dy", 0.4659, 0.7667, 0.3622], ["O", 0.9875, 0.0654, 0.4666], ["Al", 0.7349, 0.9047, 0.7931], ["Dy", 0.8888, 0.5695, 0.7985], ["Al", 0.169, 0.1186, 0.6213], ["Dy", 0.5302, 0.933, 0.2386], ["Al", 0.9903, 0.9003, 0.7339], ["O", 0.2754, 0.047, 0.5934], ["O", 0.8541, 0.1976, 0.5958], ["Dy", 0.6627, 0.1476, 0.5522], ["O", 0.2145, 0.0361, 0.335], ["O", 0.0598, 0.0526, 0.2508], ["O", 0.0614, 0.7436, 0.5638], ["O", 0.3417, 0.8884, 0.3814], ["Dy", 0.5928, 0.8053, 0.5295], ["Dy", 0.5658, 0.6149, 0.2618], ["O", 0.9998, 0.0212, 0.5825], ["O", 0.8329, 0.4979, 0.4944], ["O", 0.1482, 0.0731, 0.8861], ["O", 0.5854, 0.9854, 0.321], ["O", 0.0499, 0.2175, 0.8018], ["O", 0.3944, 0.3402, 0.7785], ["H", 0.0447, 0.0816, 0.2157], ["H", 0.7876, 0.8789, 0.2229], ["H", 0.7796, 0.2155, 0.211], ["H", 0.054, 0.6268, 0.2092], ["H", 0.3891, 0.3639, 0.8617], ["H", 0.3392, 0.2281, 0.893], ["H", 0.5081, 0.0514, 0.8625], ["H", 0.1129, 0.0514, 0.9226]]}, "definitions": "The barrier for holes is the channel's valence edge less the insulator's, and that for electrons is the insulator's conduction edge less the channel's. By our own rule, the glass's valence edge passes over one filled level for every 20 anions, which in oxides usually puts it 0.2 to 0.7 eV under the highest, and with nitrogen can put it further. Its conduction edge passes over up to as many empty levels that are spread over fewer than ten atoms.", "run_times": ["r²SCAN and HSE06 on the channel in our DFT code, 2 runs (3 to 12 atoms): 8 to 30 s each on 16 vCPUs (AMD EPYC, Intel Xeon).", "melt, quench and vibrations of the glass with PET-MAD, 6 runs (100 atoms): 2,158 to 2,478 s each on 4 vCPUs (AMD EPYC).", "r²SCAN relaxation of the glass in our DFT code, 6 runs (100 atoms): 211 to 619 s each on 16 vCPUs (AMD EPYC).", "levels of the glass in our DFT code, once with HSE06 and twice with dielectric-dependent PBE0, 6 runs (100 atoms): 226 to 355 s each on 16 vCPUs (AMD EPYC, Intel Xeon).", "melt and quench of the film with PET-MAD, 16 runs (122 atoms): 1,691 to 2,180 s each on 4 vCPUs (AMD EPYC).", "relaxation of the sheet on the film with PET-MAD and D3, 16 runs (158 atoms): 403 to 738 s each on 4 vCPUs (AMD EPYC).", "r²SCAN+rVV10 relaxation of the stack in our DFT code, 15 runs (158 atoms): 76 to 154 s each on 16 vCPUs (AMD EPYC, Intel Xeon).", "r²SCAN+rVV10 relaxation of the stack in our DFT code, with no result as it stopped with an error, 2 runs: 87 to 173 s each on 16 vCPUs (AMD EPYC)."]}